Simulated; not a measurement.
{"formula": "BaCa2Ag9", "space_group": "R-3m", "property": "Bader charges", "method": {"name": "r²SCAN, with Bader's analysis of the density", "program": "our DFT code", "known_error": "In our tests on over 100 crystals, our DFT code's and VASP's mean charges of an element differed by 0.01 e in the median, and by about 0.3 e at most, in perchlorates, where our DFT code's match a calculation with all the electrons."}, "notes": ["Sites are numbered by element in the order of the structure's list, and are given only where an element's atoms differ by 0.05 e or more.", "A Bader charge is not an oxidation state: in a salt it's usually smaller, and in an alloy it also counts how the atoms share the space.", "Our own script averages the atoms' charges, and gives any maximum of the density on a bond between two like atoms of a non-metal or metalloid to those atoms.", "Electrons between the atoms, as in an electride, count as an atom's unless the density has a maximum there."], "structure": {"cell": {"a": 5.781, "c": 27.7}, "sites": [["Ba", "3a", 0, 0, 0], ["Ca", "6c", 0, 0, 0.1446], ["Ag", "3b", 0, 0, 0.5], ["Ag", "6c", 0, 0, 0.3328], ["Ag", "18h", 0.1657, 0.8343, 0.2483]], "relaxed_in": "r²SCAN", "starting_structure": "a calculated one from the Alexandria database"}, "values": {"mean_charges_e": {"Ba": 1.26, "Ca": 1.38, "Ag": -0.45}, "charges_of_unlike_sites_e": {"Ag1": -0.62, "Ag2": -0.28, "Ag3": -0.47}, "mean_basin_volumes_Å3": {"Ba": 26.6, "Ca": 15.4, "Ag": 23.3}}, "ground_state": {"method": "r²SCAN", "program": "our DFT code", "energy_above_hull_meV_per_atom": 16, "magnetic_order": "none"}, "run_times": {"this_property": ["Our DFT code, r²SCAN single point with Bader charges (12 atoms, 392 k-points): 28 s on 4 vCPUs (AMD EPYC)."]}}